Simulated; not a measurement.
{"formula": "Pb4Os6O19", "space_group": "I23", "property": "relaxed structure and formation energy", "method": {"name": "r²SCAN", "program": "dft", "known_error": "On oxides and halides in our tests, it missed measured formation enthalpies by 0.07 eV per atom and volumes by 1% on average. Its competing phases and elements may have used any of our builds. Put on one zero, their energies agreed within 0.13 meV per atom in nine of ten, but about one magnetic run in fifty ended in another state."}, "notes": ["A learned potential took the relaxation's first steps, and DFT finished it. No distortion of lower symmetry was looked for, except any that an order of spins or orbitals brings, so the crystal may be unstable against one.", "The hull is built from a list of measured and predicted phases of these elements, in the same method. Most of those were relaxed by a learned potential and then loosely by DFT, which in a few left the potential's cell as it was.", "In our tests the cohesive energies of 22 transition metals missed by 0.4 eV per atom on average, and a compound carries its elements' errors in proportion.", "Without spin–orbit coupling, which lowers free atoms of Tl, Pb, Bi and Po, the cohesive energy is too high.", "The states at the Fermi level are averaged over about 0.1 eV.", "A label such as O1 counts that element's sites, in the structure's order.", "The formation energy is relative to fcc Pb, hcp Os and O₂ molecules.", "Our list of phases has no other structure of this formula, so none was compared.", "Without a U, r²SCAN can turn an insulating oxide or halide with moments into a metal.", "The magnetic orders were compared without spin–orbit coupling, which is strong on Os, and can change which is lowest.", "r²SCAN can give a metal moments that are too large, or that the real one lacks, and can choose the wrong order."], "values": {"formation_energy_eV_per_atom": -1.217, "energy_above_hull_meV_per_atom": 2, "cohesive_energy_eV_per_atom": 5.15, "band_gap_eV": 0.0, "states_at_fermi_level_per_eV_per_atom": 0.12, "unenhanced_sommerfeld_coefficient_mJ_per_K2_per_mol_of_atoms": 0.29, "density_g_per_cm3": 9.66, "volume_Å3_per_atom": 13.47, "magnetic_order": "antiferromagnetic", "kind_of_order_is_decided_in_this_method": true, "net_moment_μB_per_formula_unit": 0.0, "formation_energy_with_spin_orbit_eV_per_atom": -1.175, "band_gap_with_spin_orbit_eV": 0.0, "states_at_fermi_level_with_spin_orbit_per_eV_per_atom": 0.22, "dimensions_of_bonding": 3, "is_polar": false, "nearest_neighbours_Å": {"Os–O": 1.92, "Pb–O": 2.37}, "neighbours": {"Pb": "7 O (1 at 2.37, 3 at 2.59 and 3 at 2.70 Å)", "Os": "6 O (2 at 1.92, 2 at 1.94 and 2 at 1.99 Å) and 1 Os at 2.58 Å [OsO₆ octahedron, angles 86 to 99°]", "O1": "4 Pb at 2.37 Å", "O2": "2 Os at 1.99 Å (81° apart) and 2 Pb at 2.59 Å", "O3": "2 Os at 1.92 and 1.94 Å (135° apart) and 1 Pb at 2.70 Å"}, "shortest_distances_of_other_pairs_Å": {"Pb–Os": 3.51, "Pb–Pb": 3.87}, "lowest_mixture_of_other_formulas": [{"formula": "PbOs2O6", "space_group": "R-3m", "share_of_atoms": 0.759, "formation_energy_eV_per_atom": -1.209, "structure_is_by_analogy": true}, {"formula": "Pb14Os10O39", "space_group": "Amm2", "share_of_atoms": 0.241, "formation_energy_eV_per_atom": -1.251, "structure_is_by_analogy": true}], "energy_above_that_mixture_meV_per_atom": 2}, "structure": {"cell": {"a": 9.211}, "sites": [["Pb", "8c", 0.1486, 0.1486, 0.1486], ["Os", "12e", 0.1403, 0.5, 0], ["O", "2a", 0, 0, 0], ["O", "12d", 0.3353, 0, 0], ["O", "24f", 0.0035, 0.2898, 0.6445]], "relaxed_in": "r²SCAN", "before_relaxation": {"source": "a calculated one from the Alexandria database", "space_group": "I23", "cell": {"a": 9.293}, "sites": [["Pb", "8c", 0.1484, 0.1484, 0.1484], ["Os", "12e", 0.1382, 0.5, 0], ["O", "2a", 0, 0, 0], ["O", "12d", 0.3326, 0, 0], ["O", "24f", 0.0014, 0.2898, 0.644]]}}, "notes_on_the_results": {"notes": ["The values with spin–orbit coupling rest on a further run, with no atom moved and the spins started along c. All the others leave it out. In our tests on four compounds of Pb, formation energies lay 0.12 eV per atom below measured enthalpies on average without the coupling, and 0.03 below with it. The coupling's change in the states at the Fermi level is only rough, above all near a band's edge, since its tetrahedra aren't corrected for the bands' curvature. The states vary steeply with energy near the Fermi level, so their average can be far from the density at that level itself.", "Through its 7 O, Pb shares edges with 3 Pb and 3 Os, and corners with 6 Os. Through its 6 O, Os shares edges with 2 Pb and 1 Os, and corners with 4 Pb and 4 Os (Os–O–Os 135°).", "The relaxed crystal is itself among the listed phases, one from Alexandria.", "Any gap is under 0.05 eV, as the valence and conduction bands touch or nearly do. They are at most 0.01 eV apart."]}, "run_times": {"relaxation_and_ground_state": ["The learned potential PET-MAD, first guess at the structure, which DFT may not use (29 atoms): 11 s on 4 vCPUs (Intel Xeon).", "r²SCAN single point, 3 runs (29 atoms): from 17 s (4×4×4 k-mesh, light settings) to 50 s (4×4×4 k-mesh, spin-polarised, light settings) on 4 vCPUs, summing to 96 s.", "r²SCAN single point, 8 runs (spin-polarised, light settings): from 19 s to 45 s (both of those: 29 atoms, 4×4×4 k-mesh) on 16 vCPUs (Intel Xeon), summing to 4.2 min.", "r²SCAN relaxation, 2 runs (29 atoms, 5×5×5 k-mesh, spin-polarised): 1.8 min (9 steps) and 2.0 min (4 steps) on 4 vCPUs.", "r²SCAN relaxation (29 atoms, 256 k-points, spin-polarised, 3 steps): 5 s on one H100 GPU.", "r²SCAN relaxation, 2 runs (58 atoms, spin-polarised): 69 s (128 k-points, 2 steps) and 90 s (54 k-points, 7 steps) on 16 vCPUs (Intel Xeon).", "r²SCAN single point with band energies (58 atoms, 128 k-points, bands at 33 k-points, spin-polarised): 2.1 min on 16 vCPUs (Intel Xeon).", "r²SCAN single point with density of states (58 atoms, 32 k-points, 256-point k-mesh for the density of states, spin-polarised): 2.5 min on 16 vCPUs (Intel Xeon).", "r²SCAN+SOC single point with density of states (58 atoms, 32 k-points, 256-point k-mesh for the density of states): 85 min on 16 vCPUs (Intel Xeon).", "Together these used 26 vCPU-hours and 5 s of an H100."]}}